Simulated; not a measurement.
{"material": "amorphous SiO₂/largely crystalline HfO₂ with an oxide layer of 75% Sn and 25% Sr", "family": "dipole layers between amorphous silica and largely crystalline hafnia", "design": {"dopant": "Sr", "codopant": "Sn", "share": 75}, "added_cations_1e14_per_cm2": {"Sn": 5.44, "Sr": 1.81}, "method": "Learned potentials made this structure. NEP89 quenched the two films, and PET-MAD relaxed them, and then, with every mass set to 25 u, melted the middle of the stack at 5000 K, held it at 3200 K for 4.5 ps, cooled it to 1400 K in 9 ps and then to 100 K, and relaxed it. r²SCAN at 500 eV (PAW, Γ point, dipole correction) then relaxed it for up to 12 steps, towards 0.12 eV/Å. Atoms tagged 0 stayed where the potentials put them, and those tagged 2 moved as one body. The undoped stacks' and crystalline oxides' values were calculated beforehand in the DFT code, with the same PAW files. A threshold shift is the vacuum step of a blank, which is the same stack with a layer of HfO₂, less this stack's.", "check_against_measurements": "This method missed its check: for six elements, differences between mean shifts were 0.32 V off, where 0.25 was allowed and predicting no change gives 0.44. That supports a large change's direction, and not its size. The other quantities are unchecked. No measured shift was compared for Sn. Measured with Sr alone, in other stacks: the most negative of five caps of unknown dose (Kirsch et al., Applied Physics Letters, 2008), whose shifts were 0.25 to 0.6 V in size (Sivasubramani et al., VLSI Symposium 2007).", "limits": "There is no silicon channel, gate metal or fixed charge, and the layer was put at the interface by hand. The potentials have no explicit long-range electrostatics. PET-MAD's energies favour large dipoles more than r²SCAN's do, so it probably exaggerates differences between layers. The slab's free faces can set its gap. The melt's height is fixed by an assumed volume for each oxide, which the added thickness mostly repeats.", "note": "This is one small glass. Its step scatters from glass to glass by 0.6 to 1.2 V, depending on the layer, so only the mean of many is a prediction. A state's shares are as the DFT code divides it among the atoms, and another division would give other shares.", "zero_of_the_shifts": "The blank only adds HfO₂ to HfO₂, which should shift nothing, yet its vacuum step lies 0.26 ± 0.05 V from that of the stack with no layer, for an unknown cause. So the zero of these shifts is unsure by about that much, and those from the blank were mostly more negative than the measured ones.", "threshold_shift_of_all_cells_V": {"mean": -0.288, "standard_error": 0.073, "cells": 123, "mean_from_the_stack_with_no_layer": -0.022}, "r2SCAN": {"vacuum_step_hafnia_less_silica_eV": -0.953, "slab_gap_eV": 2.59, "highest_filled_state_shares": {"O": 0.96, "Si": 0.0, "Hf": 0.04, "Sr": 0.0, "Sn": 0.0}, "lowest_empty_state_shares": {"O": 0.57, "Si": 0.03, "Hf": 0.03, "Sr": 0.01, "Sn": 0.36}, "threshold_shift_V": -0.707, "largest_force_left_eV_per_angstrom": 0.082, "dopants": {"Sn": {"effective_coordination_number": 4.82, "oxygen_bond_angstrom": 2.033, "share_of_its_oxygens_on_Si": 0.38, "share_of_its_oxygens_on_Hf": 0.58}, "Sr": {"effective_coordination_number": 6.0, "oxygen_bond_angstrom": 2.551, "share_of_its_oxygens_on_Si": 0.6, "share_of_its_oxygens_on_Hf": 0.5}}, "Si_O_Si_bridges": 39, "oxygens_on_one_Si": 18, "O_O_bonds": 0}, "structure_from_the_learned_potentials": {"cell_angstrom": [10.5, 10.5, 29.0], "elements": "O O O O O O Si O O O O Si O Si O O O O O O Si Si O O O Si O O Si Si O O Si O O O Si Si O O O Si O Si O Si O O O O O Si Si Si O O Si Si O Si O Si O Si O O O Si O O O Si O Hf Hf O O Hf O Hf Hf O O Hf O O Hf O O O O O Hf Hf Hf O O O O O O Hf O Hf O O O Hf O Hf O Hf Hf Hf O O Hf O O O O O O Hf O O O O O O O O Hf O O O Hf Hf O O Hf Hf O O O Sr Sn Sn O O O O Sn Sr Sn O Sn Sn O O O O O O O O", "tags": "0111001010010010101010111001010000101100101101000110011100100100110111011222112211222222211111112221222212221112211111212111122211211221212221111111111111111111111111", "positions_angstrom": [[5.513, 0.102, 5.412], [9.503, 0.592, 9.587], [9.625, 6.091, 14.223], [6.557, 7.146, 10.077], [1.048, 9.253, 6.175], [4.401, 6.578, 8.3], [4.325, 3.809, 9.525], [0.268, 1.223, 5.371], [6.956, 3.9, 12.205], [9.171, 1.807, 7.357], [7.974, 6.078, 5.243], [5.528, 3.146, 12.173], [6.774, 4.021, 6.221], [9.333, 6.546, 7.984], [8.02, 0.514, 11.903], [2.059, 8.61, 8.489], [8.594, 8.792, 10.712], [5.366, 3.629, 8.302], [9.187, 6.548, 9.593], [2.837, 3.448, 8.862], [5.252, 7.607, 9.224], [8.251, 4.642, 6.021], [4.2, 5.198, 10.368], [5.677, 9.521, 12.276], [7.427, 10.371, 14.668], [6.03, 10.327, 8.426], [4.247, 4.987, 6.258], [6.317, 0.258, 9.971], [10.263, 1.562, 8.509], [2.525, 8.414, 10.057], [8.074, 7.434, 7.43], [4.642, 2.486, 6.004], [9.298, 1.867, 5.737], [9.106, 3.44, 5.299], [6.875, 5.46, 14.675], [2.879, 0.58, 5.911], [6.376, 0.258, 11.614], [0.872, 4.479, 16.646], [4.71, 0.629, 7.885], [7.489, 8.835, 5.316], [1.948, 1.08, 13.011], [4.408, 0.924, 6.295], [1.757, 7.141, 10.676], [1.487, 0.474, 11.584], [7.22, 0.104, 7.372], [3.996, 8.207, 16.027], [5.75, 8.758, 8.189], [9.016, 5.047, 7.41], [2.831, 7.26, 6.355], [1.683, 1.632, 10.491], [2.323, 9.718, 11.016], [1.318, 0.357, 6.291], [1.547, 7.996, 7.082], [1.572, 3.127, 9.866], [4.454, 3.746, 13.188], [1.421, 4.212, 11.039], [7.268, 7.373, 5.996], [4.265, 6.544, 6.678], [5.851, 1.543, 12.543], [5.257, 3.793, 6.69], [1.049, 0.831, 7.828], [8.116, 7.218, 10.615], [5.643, 7.14, 6.036], [7.098, 10.354, 5.76], [4.883, 2.825, 10.694], [4.136, 8.191, 10.232], [0.276, 7.023, 7.364], [9.164, 10.285, 10.94], [4.459, 8.737, 17.494], [0.184, 3.024, 9.05], [8.124, 0.929, 5.099], [10.072, 6.969, 15.503], [10.174, 0.893, 14.861], [0.418, 1.862, 23.471], [0.419, 7.117, 23.469], [5.671, 3.015, 23.892], [5.338, 8.75, 15.19], [6.473, 4.449, 16.353], [9.172, 8.266, 23.894], [9.169, 9.702, 22.365], [0.597, 0.495, 19.598], [9.205, 9.855, 20.003], [2.163, 8.264, 23.895], [7.418, 7.118, 23.474], [7.418, 0.612, 21.884], [3.918, 0.612, 21.882], [2.169, 4.451, 22.372], [5.669, 8.266, 23.901], [9.169, 5.824, 23.842], [4.778, 3.556, 15.798], [6.09, 1.91, 19.803], [10.118, 7.01, 19.36], [3.481, 4.842, 14.689], [0.942, 10.07, 16.039], [7.375, 0.318, 19.504], [9.122, 4.469, 20.324], [7.422, 3.339, 22.077], [3.918, 5.864, 21.887], [0.422, 5.855, 21.889], [7.809, 2.804, 15.567], [0.42, 3.329, 22.08], [3.918, 7.115, 23.473], [5.666, 0.574, 23.839], [2.167, 9.7, 22.364], [3.673, 0.693, 18.473], [0.418, 8.579, 22.071], [2.171, 5.822, 23.843], [5.67, 4.455, 22.368], [10.434, 3.409, 15.833], [3.915, 9.038, 19.366], [8.041, 6.495, 12.053], [5.668, 9.703, 22.37], [9.172, 4.453, 22.371], [7.386, 3.514, 19.786], [5.035, 0.931, 16.144], [1.854, 1.937, 20.105], [3.651, 2.162, 16.887], [7.662, 0.942, 17.479], [2.166, 3.011, 23.9], [3.91, 3.299, 18.609], [3.919, 3.338, 22.083], [0.218, 4.2, 18.108], [2.282, 4.807, 20.178], [3.812, 1.877, 20.033], [2.429, 4.067, 16.462], [9.167, 0.572, 23.838], [3.919, 8.586, 22.084], [0.418, 0.605, 21.886], [5.618, 9.748, 20.202], [8.775, 1.958, 19.45], [7.417, 5.865, 21.89], [3.633, 7.141, 19.444], [9.249, 8.332, 18.285], [9.169, 3.014, 23.897], [5.667, 5.824, 23.842], [5.681, 4.524, 20.294], [7.419, 1.868, 23.467], [0.354, 5.302, 19.802], [7.418, 8.586, 22.083], [2.167, 0.57, 23.836], [3.918, 1.864, 23.468], [9.121, 2.389, 17.32], [2.118, 9.71, 20.164], [0.124, 8.47, 15.172], [2.208, 1.408, 15.632], [5.811, 7.328, 13.176], [2.66, 5.62, 11.543], [6.475, 10.071, 16.413], [2.735, 9.192, 15.614], [7.31, 9.126, 18.076], [9.419, 3.033, 13.274], [0.262, 1.225, 17.7], [0.915, 2.437, 14.266], [4.122, 0.233, 13.958], [4.139, 5.274, 19.226], [0.747, 6.04, 16.224], [8.31, 4.891, 13.344], [8.341, 1.497, 14.117], [1.827, 4.121, 13.836], [10.483, 10.409, 11.844], [7.794, 3.912, 17.871], [3.512, 6.281, 13.14], [3.805, 6.644, 15.688], [0.417, 9.301, 17.83], [5.484, 5.441, 17.708], [8.942, 7.224, 16.658]]}, "structure_after_r2SCAN": {"cell_angstrom": [10.5, 10.5, 29.0], "elements": "O O O O O O Si O O O O Si O Si O O O O O O Si Si O O O Si O O Si Si O O Si O O O Si Si O O O Si O Si O Si O O O O O Si Si Si O O Si Si O Si O Si O Si O O O Si O O O Si O Hf Hf O O Hf O Hf Hf O O Hf O O Hf O O O O O Hf Hf Hf O O O O O O Hf O Hf O O O Hf O Hf O Hf Hf Hf O O Hf O O O O O O Hf O O O O O O O O Hf O O O Hf Hf O O Hf Hf O O O Sr Sn Sn O O O O Sn Sr Sn O Sn Sn O O O O O O O O", "tags": "0111001010010010101010111001010000101100101101000110011100100100110111011222112211222222211111112221222212221112211111212111122211211221212221111111111111111111111111", "positions_angstrom": [[5.513, 0.102, 5.412], [9.512, 0.564, 9.56], [9.868, 5.897, 13.998], [6.59, 7.101, 10.048], [1.048, 9.253, 6.175], [4.401, 6.578, 8.3], [4.325, 3.793, 9.528], [0.268, 1.223, 5.371], [7.182, 3.687, 12.05], [9.171, 1.807, 7.357], [7.974, 6.078, 5.243], [5.68, 3.074, 12.09], [6.774, 4.021, 6.221], [9.333, 6.546, 7.984], [8.085, 0.468, 11.869], [2.059, 8.61, 8.489], [8.613, 8.749, 10.68], [5.366, 3.629, 8.302], [9.235, 6.52, 9.582], [2.837, 3.448, 8.862], [5.279, 7.59, 9.215], [8.251, 4.642, 6.021], [4.176, 5.171, 10.38], [5.792, 9.396, 12.195], [7.616, 10.178, 14.524], [6.03, 10.327, 8.426], [4.247, 4.987, 6.258], [6.364, 0.253, 9.951], [10.263, 1.562, 8.509], [2.562, 8.386, 10.036], [8.074, 7.434, 7.43], [4.642, 2.486, 6.004], [9.298, 1.867, 5.737], [9.106, 3.44, 5.299], [7.082, 5.293, 14.544], [2.879, 0.58, 5.911], [6.437, 0.184, 11.582], [1.041, 4.323, 16.488], [4.71, 0.629, 7.885], [7.489, 8.835, 5.316], [2.057, 0.979, 12.915], [4.408, 0.924, 6.295], [1.771, 7.155, 10.693], [1.539, 0.442, 11.494], [7.22, 0.104, 7.372], [4.203, 8.043, 15.913], [5.75, 8.758, 8.189], [9.016, 5.047, 7.41], [2.831, 7.26, 6.355], [1.654, 1.657, 10.463], [2.426, 9.741, 10.92], [1.318, 0.357, 6.291], [1.547, 7.996, 7.082], [1.549, 3.152, 9.838], [4.743, 3.862, 13.106], [1.355, 4.26, 10.977], [7.268, 7.373, 5.996], [4.265, 6.544, 6.678], [5.863, 1.452, 12.487], [5.257, 3.793, 6.69], [1.049, 0.831, 7.828], [8.152, 7.172, 10.59], [5.643, 7.14, 6.036], [7.098, 10.354, 5.76], [4.93, 2.796, 10.658], [4.167, 8.141, 10.239], [0.276, 7.023, 7.364], [9.215, 10.227, 10.896], [4.759, 8.592, 17.34], [0.165, 3.034, 9.023], [8.124, 0.929, 5.099], [10.295, 6.801, 15.278], [10.313, 0.742, 14.761], [0.615, 1.624, 23.27], [0.616, 6.879, 23.268], [5.868, 2.777, 23.691], [5.495, 8.566, 15.003], [6.659, 4.249, 16.194], [9.369, 8.029, 23.693], [9.366, 9.464, 22.164], [0.797, 0.287, 19.434], [9.393, 9.619, 19.819], [2.361, 8.027, 23.694], [7.615, 6.88, 23.273], [7.615, 0.375, 21.683], [4.115, 0.375, 21.681], [2.366, 4.213, 22.171], [5.866, 8.028, 23.7], [9.366, 5.586, 23.641], [4.951, 3.37, 15.658], [6.283, 1.669, 19.63], [10.315, 6.799, 19.171], [3.628, 4.72, 14.621], [1.106, 9.892, 15.877], [7.568, 0.077, 19.323], [9.328, 4.236, 20.127], [7.619, 3.101, 21.876], [4.116, 5.626, 21.686], [0.619, 5.618, 21.688], [7.969, 2.616, 15.391], [0.617, 3.092, 21.879], [4.115, 6.877, 23.272], [5.863, 0.337, 23.638], [2.365, 9.462, 22.163], [3.865, 0.478, 18.298], [0.616, 8.342, 21.87], [2.368, 5.584, 23.642], [5.867, 4.217, 22.167], [10.592, 3.266, 15.674], [4.11, 8.825, 19.201], [8.099, 6.391, 11.99], [5.865, 9.465, 22.169], [9.369, 4.215, 22.17], [7.591, 3.281, 19.613], [5.203, 0.724, 15.943], [2.066, 1.705, 19.924], [3.84, 1.946, 16.719], [7.82, 0.746, 17.299], [2.364, 2.774, 23.699], [4.125, 3.082, 18.426], [4.116, 3.1, 21.882], [0.382, 4.034, 17.931], [2.485, 4.584, 19.965], [4.034, 1.674, 19.851], [2.594, 3.89, 16.335], [9.365, 0.334, 23.637], [4.117, 8.348, 21.884], [0.615, 0.368, 21.685], [5.825, 9.498, 20.012], [8.97, 1.729, 19.265], [7.615, 5.627, 21.689], [3.78, 6.931, 19.185], [9.434, 8.107, 18.096], [9.366, 2.776, 23.696], [5.864, 5.586, 23.641], [5.877, 4.29, 20.092], [7.616, 1.631, 23.266], [0.548, 5.102, 19.63], [7.615, 8.349, 21.882], [2.364, 0.332, 23.635], [4.115, 1.627, 23.267], [9.297, 2.17, 17.145], [2.299, 9.479, 19.967], [0.34, 8.301, 14.935], [2.366, 1.239, 15.481], [5.876, 7.117, 13.04], [2.63, 5.601, 11.555], [6.635, 9.868, 16.241], [2.922, 9.011, 15.536], [7.51, 8.92, 17.878], [9.609, 2.854, 13.13], [0.439, 1.011, 17.525], [1.05, 2.306, 14.14], [4.189, -0.007, 13.816], [4.335, 5.067, 19.047], [0.969, 5.87, 16.01], [8.484, 4.724, 13.205], [8.509, 1.313, 13.969], [2.04, 3.943, 13.682], [10.555, 10.327, 11.769], [7.97, 3.69, 17.7], [3.487, 6.259, 13.138], [4.015, 6.474, 15.629], [0.583, 9.075, 17.623], [5.678, 5.25, 17.544], [9.166, 7.039, 16.432]]}, "run_times": ["melt and quench of 2 cells with the learned potential PET-MAD, 64 runs (166 atoms): 2,169 to 5,450 s each on 4 vCPUs (AMD EPYC, Intel Xeon).", "r²SCAN relaxation, 127 runs (166 atoms): 110 to 1,096 s each on 16 vCPUs (AMD EPYC, Intel Xeon).", "HSE06 single point, 4 runs (166 atoms): 696 to 1,161 s each on 16 vCPUs (Intel Xeon)."]}